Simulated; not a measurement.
{"formula": "MgNb2O6", "space_group": "Pbcn", "property": "the electronic and static permittivities, Born charges and optical vibrations at Γ", "method": {"name": "the dielectric response, starting from the crystal as relaxed in PBEsol", "program": "our DFT code", "run_in": "PBEsol", "as_run": ["Our DFT code calculated the response to a field and the vibrations at Γ by perturbation theory in PBEsol, for the relaxed crystal. The k-mesh may be coarse for the vibrations. It wasn't refined further, since a small error in their forces would change the static permittivity by under 4%."], "by_quantity": ["birefringence: PBEsol, of the electrons alone, at long wavelengths; in size", "refractive index: PBEsol, of the electrons alone, at long wavelengths"], "in_general": "Perturbation theory gives the electronic permittivity and, except in most magnets, the Born charges. Where it can't take the ground state's functional, another stands in. Harmonic vibrations give the ions' part. Against measurements, r²SCAN's electronic permittivity was typically 5% off (HSE06's 2%), at worst 31% high or 66% low, and the top frequency 3%. Across 120 crystals, r²SCAN's static permittivity was typically 4% off below 20, and 21% above. Our DFT code gives the electrons' response and force constants. A repeat uses VASP. Our own scripts take slopes where runs give only forces or Berry phases, impose symmetry and sum rules, find the modes, and apply Gonze and Lee's formulas."}, "caution": "Some of these results are doubtful; see the notes after them.", "values": {"electronic_permittivity": 4.94, "static_permittivity": 22.3, "refractive_index": 2.223, "birefringence": 0.221, "lowest_optical_vibration_at_Γ_in_cm⁻¹": 74, "highest_vibration_at_Γ_without_the_longitudinal_shift_in_cm⁻¹": 891, "highest_vibration_at_Γ_with_the_longitudinal_shift_in_cm⁻¹": 891}, "structure": {"cell": {"a": 14.214, "b": 5.705, "c": 5.017}, "sites": [["Mg", "4c", 0, 0.1659, 0.25], ["Nb", "8d", 0.1601, 0.3173, 0.7475], ["O", "8d", 0.0794, 0.1155, 0.5911], ["O", "8d", 0.0963, 0.3953, 0.0721], ["O", "8d", 0.2442, 0.3751, 0.42]], "relaxed_in": "PBEsol", "starting_structure": "a measured one from the Crystallography Open Database"}, "notes_on_the_results": {"notes": ["Our DFT code calculated the response to a field and the vibrations at Γ by perturbation theory in PBEsol, for the relaxed crystal. The k-mesh may be coarse for the vibrations. It wasn't refined further, since a small error in their forces would change the static permittivity by under 4%.", "Electronic permittivity ε∞, with the ions held: 4.51 along a, 4.82 along b and 5.50 along c, with a mean of 4.94. Well below the gap and above the vibrations, the mean gives a refractive index of 2.223, and the birefringence is 0.221.", "Born charges in e, as means over directions: Mg +2.77 (principal values +2.30, +2.44 and +3.58), Nb +5.76 (principal values +4.42, +5.82 and +7.04), O1 −2.15 (principal values −3.83, −1.37 and −1.25), O2 −2.47 (principal values −4.13, −2.12 and −1.14), O3 −2.53 (principal values −4.35, −2.42 and −0.82).", "Static permittivity, with the ions free and the cell held: 14.5 along a, 20.1 along b and 32.2 along c, with a mean of 22.3. Of the 17.3 that the ions add to the mean, 2.78 comes from the vibration at 223 cm⁻¹ (kinetic energy 63% O, 24% Nb and 13% Mg), 1.50 from that at 160 cm⁻¹ (70% Nb and 24% O) and 1.47 from that at 291 cm⁻¹ (62% O and 36% Mg). The lowest vibration that adds 0.1 or more is at 134 cm⁻¹ (88% Nb), and adds 0.76. The polar vibrations' mean frequency, weighted by what each adds and taken over inverse squares, is 238 cm⁻¹.", "Optical vibrations at Γ, without the longitudinal shift, run from 74 to 891 cm⁻¹, and number 105. The lowest one's kinetic energy is 74% Nb and 26% O, and the highest one's 87% O and 13% Nb. With the field that a long polar wave brings, the polar vibrations reach 889 cm⁻¹ at most, so the highest frequency is still the 891 of one that isn't polar."]}, "run_times": {"this_calculation": ["Our DFT code, PBEsol DFPT Γ-point phonons, permittivity and Born charges with their ground state (36 atoms, 24 k-points, further k-points of its own for the field's response): 1.8 min on 16 vCPUs (Intel Xeon)."]}}